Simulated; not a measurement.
{"formula": "BaCaTe2", "space_group": "R-3m", "property": "Bader charges", "method": {"name": "r²SCAN+rVV10, with Bader's analysis of the density", "program": "our DFT code", "known_error": "In our tests on over 100 crystals, our DFT code's and VASP's mean charges of an element differed by 0.01 e in the median, and by about 0.3 e at most, in perchlorates, where our DFT code's match a calculation with all the electrons."}, "notes": ["A Bader charge is not an oxidation state: in a salt it's usually smaller, and in an alloy it also counts how the atoms share the space.", "Our own script averages the atoms' charges, and gives any maximum of the density on a bond between two like atoms of a non-metal or metalloid to those atoms.", "The values leave out spin–orbit coupling.", "The remaining notes are on the crystal's structure and ground state.", "The gap in r²SCAN+rVV10 is typically 20 to 30% too narrow, by our tests.", "With spin–orbit coupling a gap in r²SCAN+rVV10 is usually too narrow, so it needn't be nearer the real one than the gap without."], "structure": {"cell": {"a": 4.718, "c": 23.214}, "sites": [["Ba", "3a", 0, 0, 0], ["Ca", "3b", 0, 0, 0.5], ["Te", "6c", 0, 0, 0.2415]], "relaxed_in": "r²SCAN+rVV10", "starting_structure": "a calculated one from the Alexandria database"}, "values": {"mean_charges_e": {"Ba": 1.39, "Ca": 1.49, "Te": -1.44}, "mean_basin_volumes_Å3": {"Ba": 28.9, "Ca": 15.4, "Te": 52.5}}, "ground_state": {"method": "r²SCAN+rVV10", "program": "our DFT code", "energy_above_hull_meV_per_atom": 25, "magnetic_order": "none"}, "run_times": {"this_property": ["Our DFT code, r²SCAN+rVV10 single point with Bader charges (4 atoms, 256 k-points): 12 s on 4 vCPUs (AMD EPYC)."]}}